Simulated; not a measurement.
{"formula": "Cs2K3AuP2", "space_group": "P6_3/mmc", "property": "Mössbauer parameters", "of": {"nucleus": "197Au"}, "method": {"name": "r²SCAN+rVV10", "program": "dft", "known_error": "Those of linear gold(I) were 11 to 38% too small, and those of square-planar gold(III) up to 1.9 mm/s off, most of all where the measured one is near zero."}, "notes": ["Spin–orbit coupling is left out, which can move the gradients at and beside Au. In our tests it moved some heavy elements' by next to nothing, and Bi's in Bi₂Se₃ by over half.", "The line was fitted to shifts from −1.47 to +2.45 mm/s, so one outside that range may be further off."], "caution": "The crystal's structure or ground state is in some doubt; see the notes after the results.", "structure": {"cell": {"a": 5.679, "c": 20.013}, "sites": [["Cs", "4f", "1/3", "2/3", 0.0496], ["K", "2c", "1/3", "2/3", 0.25], ["K", "4e", 0, 0, 0.1554], ["Au", "2d", "1/3", "2/3", 0.75], ["P", "4f", "1/3", "2/3", 0.6311]], "relaxed_in": "r²SCAN+rVV10", "starting_structure": "a calculated one, made by putting other elements into a structure from the Materials Project or the Crystallography Open Database and relaxing it with the learned potential PET-OMat"}, "values": {"sites": {"Au": {"isomer_shift_mm_per_s": null, "quadrupole_splitting_mm_per_s": -6.59, "Vzz_1e21_V_per_m2": -62.1, "asymmetry": 0, "Vzz_axis": "along c (towards a neighbouring P)"}}}, "ground_state": {"method": "r²SCAN+rVV10", "program": "dft", "energy_above_hull_meV_per_atom": 0, "magnetic_order": "none"}, "notes_on_the_results": {"notes": ["The parameters are for atoms at rest. Velocities are for the γ ray of 77.3 keV. The splitting has the sign of eQVzz, for the ground level's tabulated quadrupole moment Q of +547 mb (Stone, IAEA, INDC(NDS)-0833, 2021).", "At Au the isomer shift comes out as +4.63 mm/s.", "By Löwdin's projections in the DFT code, Au's d orbitals hold 9.70 electrons, and dxy + dx²−y² − (dxz + dyz)/2 − dz² is +0.22, with z along the axis of Vzz. These counts move charge from anions to cations, so they compare only between sites with like neighbours, and to about 0.03 electron. A positive imbalance makes Vzz more positive, but uneven p orbitals, which aren't counted, often outweigh it.", "The isomer shift is against a source in Pt, from the density at the nucleus by a straight line that is fitted to the measured shifts of 12 sites. It misses those by nearly a fifth of their range, so the shift isn't given as a value.", "The remaining notes are on the crystal's structure and ground state.", "At its size, the gap in r²SCAN+rVV10 is typically 20 to 40% too narrow, by our tests, and can be under half the real one."]}, "run_times": {"this_property": ["r²SCAN+rVV10 single point with electric field gradients (16 atoms, 98 k-points): 16 s on 4 vCPUs (Intel Xeon).", "r²SCAN+rVV10 single point (16 atoms, 98 k-points): 55 s on 4 vCPUs (Intel Xeon).", "Together these used 4.7 vCPU-minutes."]}}